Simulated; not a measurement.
{"formula": "ZnGaAl2", "space_group": "P4/mmm", "property": "orbital make-up of the electronic states", "method": {"name": "r²SCAN, with Löwdin's projections of the states", "program": "our DFT code", "known_error": "In our tests on 61 crystals, our DFT code and VASP agreed within 0.05 eV on a centre and 1 point on a share nine times in ten, but another choice of orbitals often changes a share by 10 to 60% of itself, and typically moves a centre by 0.1 eV, or by 0.3 for an early metal's d and 0.7 for a metal's p."}, "notes": ["Our DFT code projects the states on free atoms' orbitals, made orthogonal by Löwdin's method, and our own script averages over energy, so counts and shares are approximate.", "A shell's centre is the mean energy of the middle 80% of its filled states, over all its element's atoms, and its marks are the means around their 10% and 90% points. Its count includes its share of the bonds, so a formally empty shell has one too.", "In our tests against measurement (in arXiv:1505.05245 and arXiv:2007.11150), r²SCAN put the d states of Zn and Cd 1.6 to 3.2 eV too high.", "Energies are from the Fermi level, and states are counted down to −17 eV. A shell may have gaps between its marks, so its centre is a mean and needn't be a level. Weight in a distant band can pull a mark far out, and the centre too.", "Densities of states are of both spins, and are converged to about 5%, except beside narrow peaks and in dips. Those at the Fermi level are averaged over about 0.1 eV, so beside a steep edge they take in its tail.", "The rest of the states lies in shells that aren't named, such as most elements' outer s, or in no orbital, as between the atoms. Most metals' empty p shells aren't projected on, so their neighbours' counts and shares take in part of that weight."], "values": {"filled_shells": {"Zn 3d": {"electrons_per_atom": 9.9, "centre_eV": -7.97, "lower_mark_eV": -8.2, "upper_mark_eV": -7.5}, "Ga 4s": {"electrons_per_atom": 1.2, "centre_eV": -6.26, "lower_mark_eV": -10.6, "upper_mark_eV": -1.3}, "Ga 4p": {"electrons_per_atom": 2.4, "centre_eV": -4.42, "lower_mark_eV": -8.9, "upper_mark_eV": -0.9}, "Al 3p": {"electrons_per_atom": 2.2, "centre_eV": -4.79, "lower_mark_eV": -9.5, "upper_mark_eV": -0.9}}, "states_at_the_fermi_level_per_eV_per_atom": 0.33, "mean_states_per_eV_per_atom_in_ranges_from_the_fermi_level": {"−1.5 to 0 eV": 0.32, "−0.3 to 0 eV": 0.33, "0 to 0.3 eV": 0.34, "0 to 1.5 eV": 0.36}, "shares_at_the_fermi_level_percent": {"Al 3p": 36, "Ga 4p": 18, "Ga 4s": 7, "Zn 3d": 1, "the rest": 38}, "states_at_the_fermi_level_per_eV_per_atom_of_its_element": {"Zn 3d": 0.016, "Ga 4s": 0.093, "Ga 4p": 0.23, "Al 3p": 0.24}}, "structure": {"cell": {"a": 4.017, "c": 3.924}, "sites": [["Zn", "1a", 0, 0, 0], ["Ga", "1c", 0.5, 0.5, 0], ["Al", "2e", 0, 0.5, 0.5]], "relaxed_in": "r²SCAN", "starting_structure": "a calculated one from the Alexandria database"}, "ground_state": {"method": "r²SCAN", "program": "our DFT code", "energy_above_hull_meV_per_atom": 76, "magnetic_order": "none"}, "notes_on_the_results": {"notes": ["Within 1.5 eV of the Fermi level the density of states, per eV and atom and averaged over about 0.1 eV, is highest (0.39) at +0.70 eV. Within 1.5 eV of the Fermi level it is lowest (0.29) at the lower end of that range."]}, "run_times": {"this_property": ["Our DFT code, r²SCAN single point with density of states (4 atoms, 9×9×9 k-mesh, 4,352-point k-mesh for the density of states): 18 s on 4 vCPUs (Intel Xeon)."]}}